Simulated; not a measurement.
{"material": "amorphous SiO₂/largely crystalline HfO₂ with an oxide layer of 50% Lu and 50% Sc", "family": "dipole layers between amorphous silica and largely crystalline hafnia", "design": {"dopant": "Sc", "codopant": "Lu", "share": 50}, "added_cations_1e14_per_cm2": {"Lu": 3.63, "Sc": 3.63}, "method": "Learned potentials made this structure. NEP89 quenched the two films, and PET-MAD relaxed them, and then, with every mass set to 25 u, melted the middle of the stack at 5000 K, held it at 3200 K for 4.5 ps, cooled it to 1400 K in 9 ps and then to 100 K, and relaxed it. r²SCAN at 500 eV (PAW, Γ point, dipole correction) then relaxed it for up to 12 steps, towards 0.12 eV/Å. Atoms tagged 0 stayed where the potentials put them, and those tagged 2 moved as one body. The undoped stacks' and crystalline oxides' values were calculated beforehand in the DFT code, with the same PAW files. A threshold shift is the vacuum step of a blank, which is the same stack with a layer of HfO₂, less this stack's.", "check_against_measurements": "This method missed its check: for six elements, differences between mean shifts were 0.32 V off, where 0.25 was allowed and predicting no change gives 0.44. That supports a large change's direction, and not its size. The other quantities are unchecked. No measured shift was compared for Lu. Measured with Sc alone, in other stacks: −0.05 V for a whole film of its oxide, with fixed charge taken out (Adachi et al., ECS Transactions 11(4), 157, 2007).", "limits": "There is no silicon channel, gate metal or fixed charge, and the layer was put at the interface by hand. The potentials have no explicit long-range electrostatics. PET-MAD's energies favour large dipoles more than r²SCAN's do, so it probably exaggerates differences between layers. The slab's free faces can set its gap. The melt's height is fixed by an assumed volume for each oxide, which the added thickness mostly repeats.", "note": "This is one small glass. Its step scatters from glass to glass by 0.6 to 1.2 V, depending on the layer, so only the mean of many is a prediction. A state's shares are as the DFT code divides it among the atoms, and another division would give other shares.", "zero_of_the_shifts": "The blank only adds HfO₂ to HfO₂, which should shift nothing, yet its vacuum step lies 0.26 ± 0.05 V from that of the stack with no layer, for an unknown cause. So the zero of these shifts is unsure by about that much, and those from the blank were mostly more negative than the measured ones. This layer's mean shift is negative from the blank and positive from the stack with no layer, so the calculation doesn't show which way it moves a threshold.", "threshold_shift_of_all_cells_V": {"mean": -0.151, "standard_error": 0.079, "cells": 128, "mean_from_the_stack_with_no_layer": 0.113}, "r2SCAN": {"vacuum_step_hafnia_less_silica_eV": -2.07, "slab_gap_eV": 3.263, "highest_filled_state_shares": {"O": 0.87, "Si": 0.01, "Hf": 0.0, "Lu": 0.09, "Sc": 0.03}, "lowest_empty_state_shares": {"O": 0.43, "Si": 0.0, "Hf": 0.56, "Lu": 0.0, "Sc": 0.01}, "threshold_shift_V": 0.701, "largest_force_left_eV_per_angstrom": 0.103, "dopants": {"Lu": {"effective_coordination_number": 5.06, "oxygen_bond_angstrom": 2.19, "share_of_its_oxygens_on_Si": 0.56, "share_of_its_oxygens_on_Hf": 0.56}, "Sc": {"effective_coordination_number": 4.71, "oxygen_bond_angstrom": 2.076, "share_of_its_oxygens_on_Si": 0.6, "share_of_its_oxygens_on_Hf": 0.65}}, "Si_O_Si_bridges": 37, "oxygens_on_one_Si": 22, "O_O_bonds": 0}, "structure_from_the_learned_potentials": {"cell_angstrom": [10.5, 10.5, 29.0], "elements": "O O Si O O O O Si Si O O Si O O O Si O O Si Si Si O O Si O O O Si O O Si Si O O O O O Si Si O O O Si Si O O Si O O Si O O O O O O O O O Si O Si Si O O O O Si Si O O Si Hf O O O Hf Hf O O O Hf O Hf O Hf Hf O O Hf Hf O O O O Hf O O O O Hf Hf O Hf Hf O O O O O O O O O Hf Hf Hf Hf O O O O O Hf O O Hf O O O O Hf O O O Hf Hf O O O Hf O O O O O O Lu O O Sc Lu Sc Sc O O Sc Lu Lu O O O O O", "tags": "10001011101011000110110111110011001110110101000100010101111001010000100011221212111121222222212221121212211211221112122212211111111212221122122111111111111111111111", "positions_angstrom": [[8.577, 6.469, 12.328], [0.514, 7.755, 8.13], [7.578, 5.099, 6.169], [5.448, 2.96, 7.523], [9.792, 0.457, 11.392], [6.96, 9.418, 5.952], [0.723, 6.162, 12.19], [10.158, 0.849, 15.556], [2.64, 0.534, 9.575], [1.35, 4.02, 5.585], [9.983, 2.874, 10.765], [0.034, 3.964, 6.569], [1.275, 1.342, 9.739], [1.68, 3.366, 12.903], [3.249, 5.728, 5.815], [6.077, 6.374, 8.423], [7.47, 6.648, 5.595], [10.039, 8.395, 11.461], [10.191, 1.432, 10.118], [3.808, 7.034, 6.579], [5.262, 4.755, 10.87], [9.835, 6.275, 9.892], [5.039, 7.69, 5.75], [6.617, 2.111, 11.908], [0.216, 5.754, 19.326], [5.479, 9.848, 10.461], [7.989, 9.524, 10.227], [4.972, 8.143, 13.931], [6.71, 7.757, 7.856], [0.316, 5.029, 7.76], [6.812, 0.033, 9.828], [2.55, 3.594, 14.236], [4.504, 6.445, 7.953], [2.979, 3.756, 7.656], [7.749, 1.836, 13.005], [3.147, 0.191, 11.092], [9.398, 3.914, 13.974], [4.164, 3.02, 8.48], [9.94, 6.756, 11.458], [5.086, 0.476, 15.488], [4.05, 3.232, 5.332], [1.922, 5.902, 9.543], [5.555, 2.891, 5.917], [8.955, 9.562, 11.544], [9.461, 0.794, 8.763], [3.743, 1.508, 8.888], [9.966, 0.881, 7.233], [3.963, 7.886, 15.189], [0.534, 10.145, 6.921], [2.902, 4.169, 6.065], [2.411, 9.718, 8.66], [6.039, 5.899, 10.002], [6.595, 4.036, 5.405], [6.232, 3.726, 11.827], [0.008, 2.388, 6.957], [6.983, 1.542, 10.456], [4.4, 9.161, 12.827], [2.074, 4.746, 17.62], [9.012, 8.089, 15.15], [0.559, 6.25, 8.771], [9.084, 4.483, 6.003], [4.578, 10.318, 11.706], [1.488, 8.949, 7.575], [4.431, 3.788, 9.869], [8.576, 0.774, 6.423], [6.12, 1.372, 5.742], [6.996, 5.216, 7.704], [7.029, 0.372, 6.678], [1.742, 5.799, 18.8], [2.605, 8.134, 6.689], [6.599, 0.377, 8.302], [6.583, 7.89, 6.231], [4.599, 2.348, 15.827], [2.787, 9.036, 20.006], [6.467, 5.593, 23.66], [1.548, 0.345, 21.854], [9.032, 3.865, 19.477], [2.659, 9.092, 22.136], [8.887, 0.207, 18.342], [9.325, 3.844, 21.655], [5.581, 4.901, 18.906], [6.64, 5.752, 17.364], [6.258, 8.826, 14.76], [4.621, 3.324, 19.561], [4.025, 2.095, 23.624], [5.04, 9.196, 16.611], [0.073, 0.342, 23.241], [4.078, 0.346, 21.66], [9.274, 2.095, 23.615], [2.662, 2.095, 22.145], [7.909, 5.593, 22.132], [9.272, 5.598, 23.611], [6.469, 9.088, 23.66], [7.322, 5.701, 15.265], [1.216, 2.093, 23.668], [5.324, 0.34, 23.245], [4.076, 3.842, 21.661], [5.237, 9.358, 19.501], [0.24, 10.076, 16.418], [6.795, 3.841, 21.853], [9.267, 7.418, 19.46], [5.322, 7.34, 23.238], [0.113, 9.163, 19.78], [5.323, 3.841, 23.246], [7.911, 2.092, 22.138], [2.37, 7.208, 18.108], [2.913, 5.69, 19.971], [1.546, 3.843, 21.854], [7.835, 7.311, 17.85], [8.212, 5.659, 20.056], [9.323, 7.342, 21.649], [6.795, 0.342, 21.85], [4.147, 3.183, 13.979], [6.787, 9.789, 17.38], [10.203, 0.659, 19.718], [0.07, 3.843, 23.243], [8.814, 9.064, 16.795], [2.659, 5.595, 22.138], [1.215, 5.596, 23.662], [9.327, 0.347, 21.653], [7.926, 8.994, 20.081], [4.073, 7.34, 21.654], [6.468, 2.089, 23.664], [7.01, 0.069, 19.247], [1.54, 0.595, 18.713], [0.134, 2.724, 19.24], [3.645, 0.349, 19.408], [4.941, 4.98, 16.142], [2.947, 2.199, 20.079], [8.138, 4.297, 17.687], [8.514, 0.429, 15.533], [0.07, 7.342, 23.235], [5.01, 7.301, 17.632], [1.542, 7.343, 21.843], [4.026, 9.091, 23.61], [7.909, 9.092, 22.13], [7.806, 7.28, 13.908], [5.501, 1.513, 19.514], [6.793, 7.342, 21.843], [1.217, 9.09, 23.66], [4.106, 7.608, 19.475], [9.274, 9.094, 23.606], [4.024, 5.596, 23.616], [6.449, 2.907, 15.275], [10.221, 7.933, 17.711], [3.455, 9.877, 17.558], [0.126, 1.102, 14.075], [1.595, 2.578, 17.599], [5.748, 6.855, 13.363], [7.971, 9.412, 12.865], [7.041, 0.329, 14.201], [8.485, 3.455, 15.672], [10.14, 2.605, 12.829], [3.305, 6.052, 16.269], [10.213, 2.23, 16.458], [3.937, 2.516, 17.762], [1.31, 9.127, 18.059], [2.135, 4.996, 11.383], [5.622, 4.75, 14.035], [2.436, 2.613, 15.564], [2.606, 5.162, 14.685], [8.146, 2.041, 20.011], [5.402, 1.061, 12.456], [4.208, 5.267, 11.961]]}, "structure_after_r2SCAN": {"cell_angstrom": [10.5, 10.5, 29.0], "elements": "O O Si O O O O Si Si O O Si O O O Si O O Si Si Si O O Si O O O Si O O Si Si O O O O O Si Si O O O Si Si O O Si O O Si O O O O O O O O O Si O Si Si O O O O Si Si O O Si Hf O O O Hf Hf O O O Hf O Hf O Hf Hf O O Hf Hf O O O O Hf O O O O Hf Hf O Hf Hf O O O O O O O O O Hf Hf Hf Hf O O O O O Hf O O Hf O O O O Hf O O O Hf Hf O O O Hf O O O O O O Lu O O Sc Lu Sc Sc O O Sc Lu Lu O O O O O", "tags": "10001011101011000110110111110011001110110101000100010101111001010000100011221212111121222222212221121212211211221112122212211111111212221122122111111111111111111111", "positions_angstrom": [[8.595, 6.631, 12.311], [0.514, 7.755, 8.13], [7.578, 5.099, 6.169], [5.448, 2.96, 7.523], [9.787, 0.568, 11.381], [6.96, 9.418, 5.952], [0.75, 6.308, 12.194], [10.184, 1.121, 15.481], [2.625, 0.55, 9.559], [1.35, 4.02, 5.585], [9.976, 2.956, 10.662], [0.034, 3.964, 6.569], [1.268, 1.369, 9.697], [1.687, 3.495, 12.842], [3.249, 5.728, 5.815], [6.077, 6.374, 8.423], [7.47, 6.648, 5.595], [10.079, 8.508, 11.412], [10.192, 1.494, 10.074], [3.808, 7.034, 6.579], [5.279, 4.804, 10.835], [9.857, 6.303, 9.911], [5.039, 7.69, 5.75], [6.643, 2.213, 11.854], [0.255, 6.1, 19.267], [5.482, 9.94, 10.476], [7.992, 9.576, 10.229], [5.001, 8.326, 13.932], [6.71, 7.757, 7.856], [0.316, 5.029, 7.76], [6.822, 0.09, 9.829], [2.548, 3.758, 14.175], [4.504, 6.445, 7.953], [2.979, 3.756, 7.656], [7.764, 1.96, 12.964], [3.12, 0.255, 11.088], [9.383, 4.075, 13.828], [4.164, 3.02, 8.48], [9.964, 6.87, 11.442], [5.16, 0.707, 15.397], [4.05, 3.232, 5.332], [1.941, 5.944, 9.522], [5.555, 2.891, 5.917], [8.98, 9.661, 11.519], [9.461, 0.794, 8.763], [3.743, 1.508, 8.888], [9.966, 0.881, 7.233], [3.975, 8.115, 15.175], [0.534, 10.145, 6.921], [2.902, 4.169, 6.065], [2.411, 9.718, 8.66], [6.068, 5.945, 9.997], [6.595, 4.036, 5.405], [6.272, 3.819, 11.774], [0.008, 2.388, 6.957], [7.02, 1.609, 10.422], [4.414, 9.335, 12.843], [2.094, 5.049, 17.567], [9.034, 8.319, 15.119], [0.559, 6.25, 8.771], [9.084, 4.483, 6.003], [4.571, 10.452, 11.691], [1.488, 8.949, 7.575], [4.446, 3.816, 9.861], [8.576, 0.774, 6.423], [6.12, 1.372, 5.742], [6.996, 5.216, 7.704], [7.029, 0.372, 6.678], [1.774, 6.133, 18.727], [2.605, 8.134, 6.689], [6.599, 0.377, 8.302], [6.583, 7.89, 6.231], [4.623, 2.552, 15.748], [2.807, 9.389, 19.932], [6.497, 5.947, 23.58], [1.578, 0.699, 21.774], [9.047, 4.197, 19.398], [2.689, 9.446, 22.056], [8.911, 0.537, 18.278], [9.354, 4.197, 21.575], [5.621, 5.171, 18.786], [6.67, 6.063, 17.274], [6.29, 9.005, 14.759], [4.621, 3.646, 19.464], [4.054, 2.449, 23.544], [5.075, 9.458, 16.568], [0.102, 0.695, 23.161], [4.108, 0.699, 21.58], [9.303, 2.448, 23.535], [2.692, 2.448, 22.065], [7.939, 5.946, 22.052], [9.302, 5.951, 23.531], [6.498, 9.442, 23.58], [7.408, 5.91, 15.219], [1.246, 2.447, 23.588], [5.353, 0.693, 23.165], [4.105, 4.196, 21.581], [5.257, 9.716, 19.422], [0.268, 10.366, 16.361], [6.824, 4.194, 21.773], [9.288, 7.746, 19.389], [5.352, 7.694, 23.158], [0.148, 9.508, 19.715], [5.352, 4.195, 23.166], [7.94, 2.446, 22.058], [2.4, 7.53, 18.027], [2.947, 6.033, 19.896], [1.575, 4.197, 21.775], [7.872, 7.62, 17.775], [8.231, 6.004, 19.985], [9.352, 7.695, 21.569], [6.825, 0.695, 21.771], [4.166, 3.409, 13.931], [6.816, 10.096, 17.312], [10.235, 0.984, 19.638], [0.1, 4.196, 23.164], [8.839, 9.353, 16.73], [2.689, 5.948, 22.058], [1.244, 5.949, 23.582], [9.356, 0.7, 21.573], [7.95, 9.335, 20.002], [4.103, 7.694, 21.574], [6.497, 2.443, 23.584], [7.032, 0.405, 19.165], [1.571, 0.927, 18.618], [0.143, 3.061, 19.138], [3.669, 0.693, 19.311], [4.963, 5.354, 16.022], [2.954, 2.538, 20.001], [8.163, 4.609, 17.627], [8.55, 0.674, 15.462], [0.1, 7.696, 23.156], [5.09, 7.614, 17.627], [1.571, 7.697, 21.764], [4.055, 9.444, 23.53], [7.939, 9.445, 22.05], [7.851, 7.494, 13.874], [5.534, 1.863, 19.438], [6.823, 7.696, 21.763], [1.246, 9.443, 23.58], [4.12, 7.958, 19.401], [9.304, 9.447, 23.526], [4.053, 5.949, 23.536], [6.455, 3.184, 15.254], [10.253, 8.254, 17.664], [3.488, 10.156, 17.488], [0.18, 1.295, 14.001], [1.602, 2.882, 17.522], [5.777, 7.054, 13.343], [8.009, 9.543, 12.85], [7.068, 0.49, 14.159], [8.508, 3.78, 15.591], [10.121, 2.735, 12.723], [3.268, 6.302, 16.143], [10.236, 2.52, 16.352], [3.954, 2.782, 17.679], [1.343, 9.452, 17.978], [2.172, 5.139, 11.394], [5.675, 4.947, 13.959], [2.453, 2.778, 15.493], [2.546, 5.325, 14.622], [8.164, 2.391, 19.939], [5.397, 1.216, 12.402], [4.271, 5.377, 11.937]]}, "run_times": ["melt and quench of 2 cells with the learned potential PET-MAD, 64 runs (164 atoms): 2,068 to 5,318 s each on 4 vCPUs (AMD EPYC, Intel Xeon).", "r²SCAN relaxation, 128 runs (164 atoms): 130 to 958 s each on 16 vCPUs (AMD EPYC, Intel Xeon).", "HSE06 single point, 4 runs (164 atoms): 495 to 709 s each on 16 vCPUs (AMD EPYC)."]}